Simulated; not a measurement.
{"formula": "KIn5Cl6", "space_group": "C2/m", "property": "electric field gradients and quadrupole couplings", "method": {"name": "r²SCAN+rVV10", "program": "dft", "known_error": "In our tests on 74 crystals, 83 quadrupole couplings of various elements lay typically 10% from the measured ones, and within 25% four times in five, though small ones can be far off."}, "notes": ["The gradients are for atoms at rest. Vzz is the tensor's principal value of largest size. A coupling is the size of eQVzz/h, for the isotope's tabulated quadrupole moment Q (Stone, IAEA, INDC(NDS)-0833, 2021). A site's number counts its element's sites in the structure's order.", "Spin–orbit coupling is left out, which can move the gradients at and beside In. In our tests it moved some heavy elements' by next to nothing, and Bi's in Bi₂Se₃ by over half.", "The remaining notes are on the crystal's structure and ground state.", "The gap of a halide in r²SCAN+rVV10 is typically 25 to 35% too narrow, by our tests."], "caution": "Some of these results are doubtful; see the notes after them.", "values": {"sites": {"K": {"Vzz_1e21_V_per_m2": 2.01, "asymmetry": 0.35, "isotope": "39K", "quadrupole_coupling_size_MHz": 2.94, "highest_NQR_line_MHz": 1.5}, "In1": {"Vzz_1e21_V_per_m2": 7.34, "asymmetry": 0.17, "isotope": "115In", "quadrupole_coupling_size_MHz": 137, "highest_NQR_line_MHz": 22.8}, "In2": {"Vzz_1e21_V_per_m2": -5.08, "asymmetry": 0.55, "isotope": "115In", "quadrupole_coupling_size_MHz": 94.7, "highest_NQR_line_MHz": 15.4}, "In3": {"Vzz_1e21_V_per_m2": -5.0, "asymmetry": 0.38, "isotope": "115In", "quadrupole_coupling_size_MHz": 93.4, "highest_NQR_line_MHz": 15.4}, "Cl1": {"Vzz_1e21_V_per_m2": 1.75, "asymmetry": 0.99, "isotope": "35Cl", "quadrupole_coupling_size_MHz": 3.46, "highest_NQR_line_MHz": 1.99}, "Cl2": {"Vzz_1e21_V_per_m2": -4.35, "asymmetry": 0.36, "Vzz_axis": "towards a neighbouring K", "isotope": "35Cl", "quadrupole_coupling_size_MHz": 8.59, "highest_NQR_line_MHz": 4.39}}}, "structure": {"cell": {"a": 7.9, "b": 11.594, "c": 7.892, "beta": 100.39}, "sites": [["K", "2a", 0, 0, 0], ["In", "2d", 0, 0.5, 0.5], ["In", "4g", 0, 0.3523, 0], ["In", "4h", 0, 0.1957, 0.5], ["Cl", "4i", 0.185, 0, 0.6735], ["Cl", "8j", 0.2104, 0.1808, 0.2076]], "relaxed_in": "r²SCAN+rVV10", "starting_structure": "a calculated one from the Alexandria database"}, "ground_state": {"method": "r²SCAN+rVV10", "program": "dft", "energy_above_hull_meV_per_atom": 76, "magnetic_order": "none"}, "notes_on_the_results": {"notes": ["By Löwdin's projections, Cl1's p orbital along the axis of Vzz holds 1.79 electrons, and the two across it 1.84 each on average; Cl2's p orbital along the axis of Vzz holds 1.89 electrons, and the two across it 1.79 each on average. These counts move charge from anions to cations, so they compare only between sites with like neighbours, and to about 0.03 electron. In our tests an imbalance of under 0.2 electron followed the gradient poorly.", "Where the asymmetry is near 1, Vzz's sign and axis say little.", "The remaining notes are on the crystal's structure and ground state.", "The crystal's relaxation moved far from the starting structure."]}, "run_times": {"this_property": ["r²SCAN+rVV10 single point with electric field gradients (12 atoms, 135 k-points): 15 s on 16 vCPUs (Intel Xeon).", "r²SCAN+rVV10 single point (12 atoms, 135 k-points): 13 s on 16 vCPUs (Intel Xeon).", "Together these used 7.5 vCPU-minutes."]}}